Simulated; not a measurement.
{"formula": "Tl2GeTeO6", "space_group": "R3", "property": "refractive index and optical absorption", "method": {"name": "r²SCAN+rVV10 by independent particles, moved to HSE06's gap, without excitons, local fields, phonons or spin–orbit coupling", "program": "dft", "known_error": "In our tests on 54 crystals with direct gaps over 1.2 eV, it missed the refractive index measured below the gap by 3% on average, while Abbe numbers were about a quarter too high, and absorption near the edge was often only half the measured."}, "notes": ["Local fields would lower the index and the absorption most for light polarised perpendicular to its layers. In our tests on four layered semiconductors, that index less the one within the layers was 0.2 to 0.6 too high, so a large birefringence may be half the real one, and a small one many times too small or of the wrong sign. If p, d or f levels of Tl and Te form a band edge, spin–orbit coupling mixes them, which can shrink the spread between polarisations.", "The onsets share the error of HSE06's gap. In our tests on 150 semiconductors to which it gave 1 to 4 eV, HSE06 missed the measured gap by 0.3 eV on average, and was up to about 1 eV too narrow in ionic ones.", "The remaining notes are on the crystal's structure and ground state.", "The gap in r²SCAN+rVV10 is typically 20 to 30% too narrow, by our tests.", "With spin–orbit coupling a gap in r²SCAN+rVV10 is usually too narrow, so it needn't be nearer the real one than the gap without."], "caution": "Some of these results are doubtful; see the notes after them.", "values": {"refractive_index_at_long_wavelengths": 2.08, "electronic_permittivity": 4.33, "refractive_index_at_589_nm": 2.17, "refractive_index_at_589_nm_by_polarisation": {"across c": 2.17, "along c": 2.15}, "birefringence_at_long_wavelengths": 0.022, "birefringence_at_589_nm": 0.024, "abbe_number": 16, "onset_of_direct_absorption_at_1_per_μm_eV": 3.3, "onset_above_band_gap_eV": 0.11, "onset_of_direct_absorption_at_10_per_μm_eV": 3.89, "direct_absorption_at_589_nm_per_μm": 0, "efficiency_of_an_ideal_solar_cell_0.5_μm_thick_by_direct_absorption_percent": 2.1}, "structure": {"cell": {"a": 5.097, "c": 21.817}, "sites": [["Tl", "3a", 0, 0, 0], ["Tl", "3a", 0, 0, 0.2436], ["Ge", "3a", 0, 0, 0.4551], ["Te", "3a", 0, 0, 0.7884], ["O", "9b", 0.0045, 0.6209, 0.1709], ["O", "9b", 0.0044, 0.3836, 0.0725]], "relaxed_in": "r²SCAN+rVV10", "starting_structure": "a calculated one, made by putting other elements into a structure from the Materials Project or the Crystallography Open Database and relaxing it with the learned potential PET-OMat"}, "ground_state": {"method": "r²SCAN+rVV10", "program": "dft", "energy_above_hull_meV_per_atom": 0, "magnetic_order": "none"}, "notes_on_the_results": {"notes": ["Every transition is moved up by 0.56 eV, which makes the least direct gap 3.24 eV, as in HSE06. The band gap in HSE06 is 3.19 eV, and without phonons nothing is absorbed between the two.", "The transition across r²SCAN+rVV10's least direct gap, at Γ, is allowed: its Kane energy 2|p|²/m is 1.76 eV, as a mean over polarisations (0.00 across c and 5.3 along c).", "Some polarisation reaches 1 per μm at 3.25 eV, and at 3.68 eV all of them do, a spread of 0.44 eV. By axis, it is first reached at 3.68 eV across c and 3.25 eV along c.", "Up to 10 eV, the mean ε₂, smoothed by 0.1 eV, has peaks of 2.7 at 4.2 eV, 5.8 at 5.7 eV, 6.1 at 6.3 eV and 2.8 at 8.9 eV.", "Sunlight (AM1.5G) offers 1.1 mA/cm² above the band gap of 3.19 eV, of which a film 500 nm thick on a mirror, with no reflection at its front, absorbs 0.8 by direct transitions. With only the radiative loss of a perfect absorber with that gap, a film's efficiency would be 2.1%.", "Spin–orbit coupling, which is left out, narrows the least direct gap by 0.11 eV, and may move the onsets by as much."]}, "run_times": {"this_property": ["HSE06 single point with band energies (10 atoms, 81 k-points, bands at 4 k-points): 27 s on 16 vCPUs (AMD EPYC).", "r²SCAN+rVV10 single point with independent-particle optics (10 atoms, 108 k-points, 80 bands, k·p interpolation between the k-points): 68 s on 4 vCPUs (Intel Xeon).", "r²SCAN+rVV10 single point with independent-particle optics (10 atoms, 108 k-points, 1 k-point for the optics, 18 empty bands): 32 s on 4 vCPUs (AMD EPYC).", "Together these used 14 vCPU-minutes."]}}